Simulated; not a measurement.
{"formula": "U2Pd2In", "space_group": "P4/mbm", "property": "a calculation that gave no result", "of": {"calculation": "a solute", "settings": {"element": "Cu", "on": "any", "vacancy": false}}, "method": {"name": "a solute, for the crystal as relaxed in r²SCAN", "program": "dft"}, "notes": ["The remaining notes are on the crystal's structure and ground state.", "A partly filled 5f shell has several states in r²SCAN, and a calculation can end in one that is up to 0.1 eV per atom above the lowest, with another gap and another ranking of the magnetic orders. In our tests, r²SCAN's volumes for metals with moments on uranium ran from 4% too small to 7% too large.", "DFT can miss strong correlation in the 5f bands of uranium, so the real states at the Fermi level may be quite different.", "r²SCAN can give a metal moments that are too large, or that the real one lacks, and can choose the wrong order."], "caution": "Some of these results are doubtful; see the notes after them.", "structure": {"cell": {"a": 7.682, "c": 3.864}, "sites": [["U", "4g", 0.1726, 0.6726, 0], ["Pd", "4h", 0.3695, 0.8695, 0.5], ["In", "2b", 0, 0, 0.5]], "relaxed_in": "r²SCAN", "starting_structure": "a calculated one from the Materials Project"}, "ground_state": {"method": "r²SCAN", "program": "dft", "energy_above_hull_meV_per_atom": 38, "magnetic_order": "antiferromagnetic"}, "notes_on_the_results": {"notes": ["Those differ slightly, which adds to the error of any difference between the runs, and can by itself fail a check.", "It was stopped before it finished.", "The remaining notes are on the crystal's structure and ground state.", "The ground state's moments on uranium are the spins alone, without the orbital moments that spin–orbit coupling brings. The real moments on uranium, and their order, may be quite different, and in many such metals they vanish."]}, "run_times": {"this_calculation": ["Choice of a supercell: 2 s on 16 vCPUs (AMD EPYC).", "r²SCAN single point, 7 runs (spin-polarised): from 2.5 min (10 atoms, 648 k-points) to 59 min (60 atoms, 3×3×3 k-mesh) on 16 vCPUs (Intel Xeon), summing to 3.2 h.", "r²SCAN single point, 5 runs (60 atoms, spin-polarised): from 1.8 h (108 k-points) to 4.0 h (3×3×3 k-mesh) on 32 vCPUs (Intel Xeon), summing to 14 h.", "r²SCAN relaxation in a fixed cell, with its SCF unconverged, 2 runs (60 atoms, 3×3×3 k-mesh, spin-polarised): 50 min to 2.4 h each on 16 vCPUs (Intel Xeon).", "r²SCAN relaxation in a fixed cell, 7 runs (60 atoms, 3×3×3 k-mesh, spin-polarised): from 48 min (4 steps) to 3.4 h (7 steps) on 16 vCPUs, summing to 11 h.", "r²SCAN relaxation in a fixed cell, out of memory, 2 runs (60 atoms, 3×3×3 k-mesh, spin-polarised): 4 to 9 s each on 32 vCPUs (Intel Xeon).", "r²SCAN relaxation in a fixed cell (60 atoms, 3×3×3 k-mesh, spin-polarised, 5 steps): 42 min on 16 vCPUs (Intel Xeon).", "r²SCAN single point, with its SCF unconverged, 2 runs (60 atoms, 3×3×3 k-mesh, spin-polarised): 59 to 65 min each on 16 vCPUs (Intel Xeon).", "r²SCAN single point, with its SCF unconverged (60 atoms, 108 k-points, spin-polarised): 2.5 h on 32 vCPUs (Intel Xeon).", "r²SCAN single point, out of memory (60 atoms, 108 k-points, spin-polarised): 5 s on 32 vCPUs (Intel Xeon).", "Together these used 863 vCPU-hours."]}}